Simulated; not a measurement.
{"material": "amorphous Si₄₈B₂₉H₂₃ at 2.258 g/cm³", "nominal_atomic_percent": {"B": 29.0, "H": 23.0, "Si": 48.0}, "how_its_cells_were_made": "Learned potentials (NEPs) cooled 6 melts of about 119 atoms (starting temperature 2100 to 2400 K) at 4.6 to 5.3 K/ps, at the stated density. Of several coolings of each, the amorphous one of lowest energy was annealed by the learned potential PET-MAD. The amorphous ones were 6 from NEP89. VASP, in r²SCAN+rVV10 without spin, then relaxed each glass's atoms at 0 K. Springs hindered gas molecules from forming while it was hot. The density is an input. So fast a quench leaves far more dangling bonds than a real film has, and the composition may really crystallise or unmix.", "cell": "Number 3 of 6. One cell's values scatter about the glass's.", "atoms_in_the_cell": {"B": 35, "H": 27, "Si": 58}, "structure": {"method": "A learned potential's quench, last relaxed in r²SCAN+rVV10 by our DFT code.", "cubic_cell_side_angstrom": 11.437, "positions_angstrom": {"B": [[3.81, 3.99, 0.19], [9.27, 9.36, 10.26], [1.41, 6.89, 8.46], [4.57, 2.7, 0.98], [9.95, 10.24, 4.31], [2.54, 8.99, 9.24], [3.09, 3.34, 1.57], [11.18, 7.44, 8.53], [3.02, 5.07, 1.28], [11.36, 5.88, 7.78], [0.88, 8.61, 9.09], [3.65, 9.05, 10.99], [8.3, 0.92, 3.51], [1.66, 9.95, 8.1], [5.12, 4.01, 3.53], [4.3, 2.87, 2.68], [3.45, 4.55, 2.98], [0.13, 0.04, 10.48], [6.37, 5.12, 1.17], [9.8, 0.02, 3.06], [9.9, 10.91, 10.53], [6.3, 5.06, 2.89], [4.86, 5.75, 3.49], [8.4, 11.31, 2.09], [4.67, 5.61, 0.59], [9.32, 9.82, 2.74], [8.94, 8.31, 2.25], [9.57, 10.41, 8.78], [6.8, 0.11, 2.77], [5.55, 3.96, 0.31], [3.85, 6.2, 2.17], [5.99, 3.46, 2.0], [9.34, 0.32, 4.75], [5.59, 6.37, 2.07], [10.43, 0.45, 9.24]], "H": [[2.12, 2.65, 1.54], [1.87, 6.25, 9.37], [1.99, 5.52, 0.92], [8.96, 7.85, 1.13], [3.26, 7.23, 2.28], [4.79, 6.36, 4.5], [0.86, 4.12, 5.74], [11.27, 8.33, 2.45], [4.62, 6.36, 11.11], [3.21, 8.03, 11.39], [6.04, 7.46, 1.99], [6.18, 3.64, 10.79], [0.25, 6.57, 1.24], [1.86, 7.88, 1.31], [2.6, 4.57, 3.83], [8.19, 2.11, 3.38], [0.52, 0.82, 11.3], [7.4, 5.46, 0.64], [6.9, 2.72, 2.1], [4.05, 1.83, 3.24], [7.23, 5.18, 3.67], [2.81, 9.77, 10.28], [2.21, 9.76, 7.05], [9.95, 1.54, 9.1], [6.13, 0.76, 2.03], [2.44, 8.07, 3.83], [3.4, 8.35, 8.75]], "Si": [[4.21, 9.58, 4.66], [2.56, 1.44, 5.08], [0.15, 2.04, 7.62], [0.07, 9.5, 10.82], [8.14, 6.15, 9.38], [0.81, 8.9, 1.51], [5.4, 8.76, 10.0], [3.2, 1.43, 9.49], [0.03, 4.2, 2.86], [9.54, 6.87, 7.56], [6.5, 6.84, 6.66], [4.53, 0.99, 11.43], [8.61, 0.56, 0.24], [9.47, 4.56, 1.34], [1.25, 0.29, 8.84], [1.47, 7.65, 4.88], [11.35, 2.83, 0.83], [8.1, 10.23, 5.48], [7.34, 9.55, 10.93], [2.08, 10.66, 4.58], [0.09, 9.53, 5.35], [8.68, 3.93, 9.49], [9.08, 2.78, 0.01], [4.69, 4.7, 8.65], [3.71, 10.54, 0.97], [8.39, 7.89, 5.79], [0.46, 2.28, 4.1], [3.62, 4.74, 6.6], [6.08, 11.13, 4.64], [8.94, 4.84, 3.53], [9.18, 3.84, 5.61], [2.97, 3.74, 9.9], [2.61, 6.9, 6.78], [6.68, 1.13, 8.37], [1.78, 10.84, 2.26], [10.85, 4.06, 8.61], [10.92, 5.96, 0.13], [5.3, 3.61, 5.41], [4.53, 0.5, 7.81], [7.12, 4.54, 6.42], [6.7, 3.43, 8.39], [7.36, 9.5, 1.83], [11.38, 6.26, 3.91], [0.71, 4.21, 10.5], [5.2, 9.86, 2.62], [4.62, 8.17, 6.43], [0.03, 0.92, 2.28], [6.6, 0.38, 10.57], [11.0, 5.28, 5.96], [10.24, 1.78, 5.72], [5.54, 9.81, 7.92], [5.93, 6.69, 8.99], [11.07, 9.47, 7.71], [9.89, 7.47, 10.12], [7.87, 10.71, 7.73], [1.9, 3.15, 6.53], [9.2, 7.1, 3.74], [4.82, 1.38, 5.7]]}}, "density": {"method": "It's an input.", "g_per_cm3": 2.26}, "pressure": {"method": "The static pressure at that density, in r²SCAN+rVV10 by our DFT code.", "known_error": "It was within 1.5 GPa of VASP's in 19 films. It depends on the quench, and isn't a prediction of a deposited film's stress.", "gpa": 4.1}, "thermal_conductivity": {"method": "Calculated by the harmonic theory of Allen and Feldman, in r²SCAN+rVV10 without spin, by our plane-wave PAW DFT code. That relaxed the cell's atoms again at its volume, to 0.003 eV/Å, and found its force constants by perturbation theory, at 500 eV and the k-point (¼, ¼, ¼). They were interpolated to 4×4×4 wavevectors. The long-ranged forces of the Born charges are left out in this cell, where the filled and empty levels at that k-point, which may be a defect's, lie within 0.5 eV, and the levels there are smeared by 0.05 eV. A mode's diffusivity sums its couplings to the others by the heat flux, and we gave that sum's delta function a Gaussian's standard deviation of 1.3 meV, which is four spacings of the lower half of the modes. The modes have Bose–Einstein statistics, and the structure is frozen at every temperature. Anharmonicity, the long free paths of sound waves, any electrons' heat and a film's interfaces are left out.", "known_error": "It failed its check, and can read far too low. For 17 films of silicon nitride, silicon and carbon at room temperature, it gave a median 0.7 of the measured value, and 0.4 to 1.0 for eight in ten. It told them apart no better than one constant does. Hydrogenated silicon came out at a third of the measured value, and a bulk diamond-like carbon at under a tenth. Three carbon films read 0.8 to 1.5 at room temperature, and 0.4 to 0.9 at 100 K.", "cautions": ["Some of these results are doubtful; see the notes after them."], "at_300_k_w_per_m_k": 0.617, "along_x_y_and_z_at_300_k_w_per_m_k": [0.628, 0.639, 0.585], "by_temperature_w_per_m_k": {"100 K": 0.362, "150 K": 0.476, "200 K": 0.545, "250 K": 0.589, "300 K": 0.617, "400 K": 0.65, "500 K": 0.668, "600 K": 0.678}, "notes_on_the_results": {"cautions": ["In this cell, halving or doubling the Gaussian changes the value at 100 K by 14%."]}}, "run_times": ["r²SCAN+rVV10 relaxation, perturbation theory and Allen–Feldman sums in our DFT code (120 atoms): 607 s on 16 vCPUs (AMD EPYC)."]}